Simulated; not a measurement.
{"formula": "YNbO4", "space_group": "P2/c", "property": "spin–orbit splittings at the band edges", "method": {"name": "r²SCAN with spin–orbit coupling", "program": "dft", "known_error": "In our tests on 11 semiconductors with no atom heavier than tellurium, r²SCAN's split-off energies were typically 5% under the measured ones (in Carrier and Wei, arXiv:cond-mat/0403409), while its gaps are usually too narrow, and its spin splittings have had only one test against measurement (Sakano et al., arXiv:1205.3005)."}, "notes": ["The bands, and so the gap, were made self-consistent with spin–orbit coupling, with no atom moved.", "The crystal has an inversion, which with time reversal keeps every level twofold, so no band's spins are split.", "Coordinates of k are in the reciprocal axes of the conventional cell.", "The remaining notes are on the crystal's structure and ground state.", "In a wide-gap oxide of Ti, V, Nb, Ta, Mo or W, the gap in r²SCAN is typically 0 to 15% below the measured edge of absorption, by our tests."], "values": {"r²SCAN_gap_without_the_coupling_eV": 3.88, "r²SCAN_gap_with_the_coupling_eV": 3.88, "valence_top_at": "Γ", "conduction_bottom_at": "near k = (0.38, 0.5, 0.33)", "valence_spin_splitting_meV": 0, "valence_spin_splitting_coefficient_α_eV_Å": 0, "conduction_spin_splitting_meV": 0, "conduction_spin_splitting_coefficient_α_eV_Å": 0}, "measured": ["Measured on YNbO4 (monoclinic fergusonite, C2/c): band gap 4.56 eV (powder, 300 K, diffuse reflectance).", "Measured on YNbO4 (C2/c): optical gap 4.3 eV (luminescence excitation spectrum).", "Measured on YNbO4 (C2/c): optical gap 4.4 eV (luminescence excitation spectrum)."], "structure": {"cell": {"a": 5.106, "b": 5.43, "c": 5.313, "beta": 95.66}, "sites": [["Y", "2e", 0, 0.2408, 0.25], ["Nb", "2f", 0.5, 0.7039, 0.25], ["O", "4g", 0.2533, 0.0792, 0.5948], ["O", "4g", 0.2639, 0.4401, 0.9802]], "relaxed_in": "r²SCAN", "starting_structure": "a calculated one from the Alexandria database"}, "ground_state": {"method": "r²SCAN", "program": "dft", "energy_above_hull_meV_per_atom": 0, "magnetic_order": "none"}, "notes_on_the_results": {"notes": ["Without the coupling, neither edge is a threefold level that lies clear of the other bands, so no split-off energy is given."]}, "run_times": {"this_property": ["r²SCAN+SOC single point with band energies (12 atoms, 72 k-points, with a search for the band edges over many further k-points): 11 s on 16 vCPUs (AMD EPYC)."]}}